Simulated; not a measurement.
{"material": "P6₃/mmc CuS(0001) on Pm-3m LaPd₃(111)", "family": "joints between two conductors", "design": {"substrate": "LaPd3", "film": "CuS", "fit": 1}, "method": "One abrupt interface between two stoichiometric slabs in vacuum, at 0 K, with the film strained to the substrate. Indices are on the axes of each space group's standard setting. Each crystal was relaxed beforehand in r²SCAN+rVV10 in VASP. The learned potential PET-MAD ranked its faces and endings, and with D3 chose the arrangement, and but for magnetic metals and some other magnets set the film's thinning and inner displacements and each slab's far face, which DFT holds as they are. r²SCAN+rVV10 in our DFT code (PAW, 480 eV, dipole correction) relaxed up to 6 Å on each side of the interface, and the same atoms of each slab alone, for up to three pairs of endings. The values are those of the pair with the highest work of separation less the cost of its two cuts, which is the potential's less what the bare slabs gain in DFT.", "check_against_measurements": {"summary": "The works were compared with published values for 30 pairs. The 6 pairs of solid elements, whose values rest on estimated surface energies, were 0.27 J/m² off (root mean square), but the 24 of a metal on a carbide, nitride or boride, mostly measured as liquid drops and then raised by 28% (the median by which the solid metals' calculated surface energies exceed their liquids' measured surface tensions), were 1.3 J/m² too high on average, and their differences hardly beat predicting none (1.15 against 1.26 J/m²). The work functions of 41 faces, nearly all of elements, were 0.31 eV off, and 0.11 eV too low on average. Works between other compounds, and the distance, are unchecked. About a fifth of the library was added after this comparison: most of its magnets, ordered alloys and semimetals, every crystal of over 24 atoms, and those with Pr, Nd or a noble gas.", "properties": {"work of separation": {"bar": "missed, with an error in a change of 1.18 J/m², against a bar of 0.45 and 1.44 for predicting no change", "least_change_taken_as_resolved": "1.45 J/m²"}, "contact potential": {"bar": "missed, with an error in a change of 0.41 eV, against a bar of 0.30 and 0.82 for predicting no change", "least_change_taken_as_resolved": "0.45 eV"}}}, "warnings": ["Nothing tests how far the two crystals would react in time, or whether this interface could be grown. Other faces, endings or oxygen contents can give very different values."], "substrate": {"formula": "LaPd3", "space_group": "Pm-3m", "lattice_lengths_A": [4.184, 4.184, 4.184], "face": "(111)", "cells_in_the_ending": 1, "outer_planes_before_relaxing": "LaPd₃, LaPd₃ at 2.4 Å", "on_the_relaxed_bare_face": "each element's outermost atom lies at a depth of 0.0 Å for La and 0.3 Å for Pd", "bare_work_function_eV": 3.69}, "film": {"formula": "CuS", "space_group": "P6_3/mmc", "lattice_lengths_A": [3.755, 3.755, 16.253], "face": "(0001)", "cells_in_the_ending": 1, "outer_planes_before_relaxing": "CuS, Cu at 2.3 Å", "on_the_relaxed_bare_face": "each element's outermost atom lies at a depth of 0.0 Å for S and 0.0 Å for Cu", "note": "The lattice lengths are the unstrained crystal's, and the bare levels the strained film's.", "bare_work_function_eV": 5.77}, "fit": "7 cells of CuS(0001) on 3 of LaPd₃(111), with [1-540] along [1-21], in 91.0 Å² and 144 atoms; the film is strained by +3.1% and +3.1% in the plane and −1.4% along its normal", "values": {"work_of_separation_J_per_m2": 2.02, "shortest_distance_across_A": 2.56, "contact_potential_eV": 2.08}, "standard_errors": {}, "definitions": {"work_of_separation_J_per_m2": "The energy to part the interface into two relaxed slabs, with the film still strained.", "shortest_distance_across_A": "The shortest distance between an atom of the substrate and one of the film.", "contact_potential_eV": "The film's work function less the substrate's, on the bare faces that join."}, "search": ["the learned potential PET-MAD, with D3's dispersion, relaxed 32 placings of 2 pairs of endings, and has a work of separation of 2.22 J/m² for this one", "LaPd₃ ends, before relaxing and in one cell of its face, in LaPd₃, LaPd₃ at 2.4 Å", "CuS ends, before relaxing and in one cell of its face, in CuS, Cu at 2.3 Å"], "other_endings": [], "bonding": "shortest distance across 2.56 Å (S–Pd, the film's atom first); contacts within 1.17 times their covalent radii and 0.7 Å of both atoms' shortest: S–Pd 6.6 per nm² at 2.56–2.64 Å, Cu–Pd 13.2 per nm² at 2.66–3.11 Å, S–La 7.7 per nm² at 2.73–3.04 Å, Cu–La 7.7 per nm² at 3.03–3.24 Å", "structure": {"cell_A": [[0.0, 10.248, 0.0], [-8.875, -5.124, 0.0], [0.0, 0.0, 38.4]], "symbols": "La Pd Pd Pd La Pd Pd Pd La Pd Pd Pd La Pd Pd Pd La Pd Pd Pd La Pd Pd Pd La Pd Pd Pd La Pd Pd Pd La Pd Pd Pd La Pd Pd Pd La Pd Pd Pd La Pd Pd Pd La Pd Pd Pd La Pd Pd Pd La Pd Pd Pd Cu S S Cu Cu S Cu S S Cu Cu S Cu S S Cu Cu S Cu S S Cu Cu S Cu S S Cu Cu S Cu S S Cu Cu S Cu S S Cu Cu S Cu S S Cu Cu S Cu S S Cu Cu S Cu S S Cu Cu S Cu S S Cu Cu S Cu S S Cu Cu S Cu S S Cu Cu S Cu S S Cu Cu S", "substrate_atoms": 60, "positions_from_the_learned_potential_A": [[-5.92, 3.43, 6.5], [-1.5, 0.87, 6.74], [-2.96, 3.4, 6.74], [-4.42, 0.87, 6.73], [-5.92, 0.0, 9.06], [-4.47, 2.58, 9.04], [-2.96, -0.03, 9.05], [-7.36, 2.59, 9.04], [-2.96, 1.71, 11.46], [-7.4, 4.27, 11.46], [-5.92, 1.71, 11.46], [-4.44, 4.27, 11.46], [-5.92, 3.4, 13.86], [-1.48, 0.87, 13.85], [-2.94, 3.45, 13.86], [-4.47, 0.83, 13.85], [-5.92, -0.0, 16.56], [-4.4, 2.53, 16.11], [-5.92, 5.1, 16.24], [-7.54, 2.48, 16.16], [-0.0, 3.43, 6.5], [-4.46, 6.0, 6.74], [-5.91, -1.72, 6.74], [-7.38, -4.25, 6.73], [-8.87, -5.12, 9.06], [-7.43, -2.54, 9.04], [-5.92, 5.09, 9.05], [-1.44, 2.59, 9.04], [-5.92, -3.42, 11.46], [-1.48, 4.27, 11.46], [0.0, 1.71, 11.46], [-7.4, -0.85, 11.46], [-8.87, -1.71, 13.85], [-4.42, 5.94, 13.86], [-5.92, -1.67, 13.85], [-7.38, 5.97, 13.85], [-0.01, 10.24, 16.24], [-7.27, -2.65, 16.16], [-8.87, 0.04, 16.11], [-1.47, 2.56, 16.24], [-2.96, -1.7, 6.5], [-7.42, 0.87, 6.74], [-8.87, 3.4, 6.74], [-1.46, 6.0, 6.73], [-2.96, 5.13, 9.06], [-1.51, 7.71, 9.04], [-8.87, -0.03, 9.05], [-4.4, -2.54, 9.04], [-0.0, 6.83, 11.46], [-4.44, -0.85, 11.46], [-2.96, 6.83, 11.46], [-1.48, -0.85, 11.46], [-2.97, -1.71, 13.86], [-7.36, 0.82, 13.85], [-0.02, 8.53, 13.85], [-1.52, 5.98, 13.86], [-2.96, 5.12, 16.49], [-1.49, 7.69, 16.24], [-2.96, 0.15, 16.17], [-4.49, 7.65, 16.11], [-2.61, 7.28, 31.9], [-4.29, -1.5, 31.76], [-4.29, -1.48, 29.58], [-4.72, 6.57, 28.94], [-2.58, 7.3, 26.64], [-4.69, 6.57, 26.64], [-4.69, 6.57, 24.33], [-4.26, -1.48, 23.68], [-4.25, -1.51, 21.55], [-2.56, 7.27, 20.91], [-4.78, 6.68, 18.59], [-2.55, 7.25, 18.56], [-5.14, 4.35, 31.9], [-6.83, 5.82, 31.76], [-6.82, 5.84, 29.58], [-7.25, 3.64, 28.94], [-5.11, 4.37, 26.64], [-7.22, 3.64, 26.64], [-7.22, 3.64, 24.33], [-6.8, 5.84, 23.68], [-6.79, 5.83, 21.58], [-5.11, 4.39, 20.9], [-7.13, 3.75, 18.54], [-5.0, 4.41, 18.56], [-1.34, 3.62, 31.9], [-3.03, 5.08, 31.76], [-3.02, 5.11, 29.58], [-3.45, 2.91, 28.94], [-1.31, 3.64, 26.64], [-3.42, 2.91, 26.64], [-3.42, 2.91, 24.33], [-3.0, 5.1, 23.68], [-3.0, 5.09, 21.55], [-1.34, 3.62, 20.9], [-3.38, 2.76, 18.59], [-1.31, 3.71, 18.55], [-7.68, 1.43, 31.9], [-0.49, 8.01, 31.76], [-0.48, 8.04, 29.58], [-0.91, 5.84, 28.94], [-7.65, 1.44, 26.64], [-0.89, 5.83, 26.64], [-0.88, 5.84, 24.33], [-0.46, 8.03, 23.68], [-0.47, 8.0, 21.58], [-7.67, 1.43, 20.94], [-0.69, 5.93, 18.58], [-7.46, 1.5, 18.59], [-3.87, 0.69, 31.9], [-5.56, 2.16, 31.76], [-5.56, 2.18, 29.58], [-5.98, -0.02, 28.94], [-3.84, 0.71, 26.64], [-5.96, -0.02, 26.64], [-5.96, -0.02, 24.33], [-5.53, 2.18, 23.68], [-5.53, 2.19, 21.55], [-3.83, 0.72, 20.95], [-5.92, -0.01, 19.65], [-3.84, 0.58, 18.6], [-0.07, -0.04, 31.9], [-1.76, 1.42, 31.76], [-1.75, 1.45, 29.58], [-2.18, -0.75, 28.94], [-0.04, -0.02, 26.64], [-2.15, -0.75, 26.64], [-2.15, -0.75, 24.33], [-1.73, 1.44, 23.68], [-1.74, 1.44, 21.58], [-0.05, 10.21, 21.17], [-2.06, -0.82, 18.54], [-8.87, 5.12, 18.95], [-6.41, -2.23, 31.9], [-8.1, -0.77, 31.76], [-8.09, -0.75, 29.58], [-8.52, -2.94, 28.94], [-6.38, -2.22, 26.64], [-8.49, -2.95, 26.64], [-8.49, -2.95, 24.33], [-8.07, -0.75, 23.68], [-8.1, -0.77, 21.55], [-6.38, -2.24, 20.94], [-8.55, -2.94, 18.55], [-6.45, -2.1, 18.59]], "relaxed_positions_A": [[-5.92, 3.43, 6.5], [-1.5, 0.87, 6.74], [-2.96, 3.4, 6.74], [-4.42, 0.87, 6.73], [-5.92, 0.0, 9.06], [-4.47, 2.58, 9.04], [-2.96, -0.03, 9.05], [-7.36, 2.59, 9.04], [-2.96, 1.71, 11.46], [-7.4, 4.27, 11.46], [-5.92, 1.71, 11.46], [-4.44, 4.27, 11.46], [-5.92, 3.41, 13.85], [-1.49, 0.88, 13.84], [-2.95, 3.44, 13.88], [-4.47, 0.85, 13.86], [-5.92, -0.0, 16.5], [-4.41, 2.54, 16.14], [-5.92, 5.13, 16.26], [-7.53, 2.48, 16.17], [-0.0, 3.43, 6.5], [-4.46, 6.0, 6.74], [-5.91, -1.72, 6.74], [-7.38, -4.25, 6.73], [-8.87, -5.12, 9.06], [-7.43, -2.54, 9.04], [-5.92, 5.09, 9.05], [-1.44, 2.59, 9.04], [-5.92, -3.42, 11.46], [-1.48, 4.27, 11.46], [0.0, 1.71, 11.46], [-7.4, -0.85, 11.46], [-8.88, -1.7, 13.85], [-4.43, 5.95, 13.88], [-5.92, -1.68, 13.85], [-7.37, 5.98, 13.85], [0.0, 10.24, 16.18], [-7.27, -2.63, 16.17], [-8.87, 0.04, 16.14], [-1.49, 2.56, 16.25], [-2.96, -1.7, 6.5], [-7.42, 0.87, 6.74], [-8.87, 3.4, 6.74], [-1.46, 6.0, 6.73], [-2.96, 5.13, 9.06], [-1.51, 7.71, 9.04], [-8.87, -0.03, 9.05], [-4.4, -2.54, 9.04], [0.0, 6.83, 11.46], [-4.44, -0.85, 11.46], [-2.96, 6.83, 11.46], [-1.48, -0.85, 11.46], [-2.98, -1.7, 13.85], [-7.37, 0.83, 13.86], [-0.02, 8.52, 13.85], [-1.51, 5.98, 13.88], [-2.96, 5.12, 16.46], [-1.48, 7.68, 16.25], [-2.96, 0.14, 16.17], [-4.48, 7.66, 16.14], [-2.6, 7.29, 31.92], [-4.29, -1.5, 31.79], [-4.28, -1.47, 29.6], [-4.71, 6.58, 28.96], [-2.57, 7.3, 26.66], [-4.68, 6.57, 26.66], [-4.68, 6.57, 24.36], [-4.26, -1.48, 23.7], [-4.25, -1.5, 21.58], [-2.55, 7.29, 20.92], [-4.69, 6.72, 18.62], [-2.49, 7.25, 18.57], [-5.13, 4.36, 31.92], [-6.82, 5.82, 31.79], [-6.82, 5.85, 29.6], [-7.24, 3.65, 28.96], [-5.1, 4.38, 26.66], [-7.22, 3.64, 26.66], [-7.22, 3.65, 24.36], [-6.79, 5.84, 23.7], [-6.79, 5.84, 21.61], [-5.11, 4.4, 20.92], [-7.14, 3.7, 18.52], [-5.04, 4.46, 18.57], [-1.33, 3.63, 31.92], [-3.02, 5.09, 31.79], [-3.01, 5.12, 29.6], [-3.44, 2.92, 28.96], [-1.3, 3.64, 26.66], [-3.41, 2.91, 26.66], [-3.41, 2.91, 24.36], [-2.99, 5.11, 23.7], [-2.99, 5.1, 21.58], [-1.32, 3.63, 20.92], [-3.47, 2.81, 18.62], [-1.35, 3.65, 18.57], [-7.67, 1.43, 31.92], [-0.48, 8.02, 31.79], [-0.48, 8.04, 29.6], [-0.9, 5.85, 28.96], [-7.64, 1.45, 26.66], [-0.88, 5.84, 26.66], [-0.88, 5.84, 24.36], [-0.45, 8.04, 23.7], [-0.45, 8.02, 21.61], [-7.65, 1.44, 20.94], [-0.71, 5.82, 18.62], [-7.5, 1.46, 18.61], [-3.87, 0.7, 31.92], [-5.55, 2.16, 31.79], [-5.55, 2.19, 29.6], [-5.98, -0.01, 28.96], [-3.84, 0.72, 26.66], [-5.95, -0.02, 26.66], [-5.95, -0.01, 24.36], [-5.53, 2.18, 23.7], [-5.52, 2.19, 21.58], [-3.84, 0.72, 20.95], [-5.93, -0.02, 19.52], [-3.86, 0.62, 18.61], [-0.06, -0.03, 31.92], [-1.75, 1.43, 31.79], [-1.74, 1.46, 29.6], [-2.17, -0.74, 28.96], [-0.03, -0.02, 26.66], [-2.15, -0.75, 26.66], [-2.14, -0.75, 24.36], [-1.72, 1.45, 23.7], [-1.73, 1.44, 21.61], [-0.04, 10.23, 21.12], [-2.09, -0.8, 18.52], [-8.87, 5.12, 18.91], [-6.4, -2.23, 31.92], [-8.09, -0.77, 31.79], [-8.08, -0.74, 29.6], [-8.51, -2.94, 28.96], [-6.37, -2.21, 26.66], [-8.49, -2.94, 26.66], [-8.48, -2.94, 24.36], [-8.06, -0.75, 23.7], [-8.08, -0.76, 21.58], [-6.37, -2.22, 20.94], [-8.52, -2.92, 18.52], [-6.41, -2.12, 18.61]], "largest_force_eV_per_A": 0.012}, "run_times": ["structure search with the learned potential PET-MAD and D3 (144 atoms): 266 s on 16 vCPUs (Intel Xeon).", "r²SCAN+rVV10 relaxation of a slab in our DFT code, 3 runs (60 to 144 atoms): 55 to 303 s each on 16 vCPUs (AMD EPYC, Intel Xeon).", "r²SCAN+rVV10 single point of a slab in our DFT code, 3 runs (60 to 144 atoms): 73 to 440 s each on 16 vCPUs (AMD EPYC)."]}